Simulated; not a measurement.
{"material": "amorphous Y₂O₃ on monolayer MoSe₂", "family": "amorphous insulators on monolayer channels", "design": {"channel": "MoSe2", "host": "Y", "guest": null, "share": 0.4, "nitrogen": 0}, "what": "one periodic stack of amorphous Y₂O₃ and monolayer MoSe₂, with two interfaces", "formula": "Mo12Y46H8O73Se24", "method": "A stack is periodic, with one perfect trigonal prismatic sheet of 12 formula units between the two faces of a film of the insulator. The film was melted and quenched alone by the learned potential PET-MAD, with every mass set to 25 u, and four hydrogens on each face, which extra anions balance (two H₂O in an oxide). Restraints kept it within 21 Å, the anions apart, and each hydrogen on an anion near its face. That potential, with D3's dispersion, laid the sheet on the film and set the stack's height. Then r²SCAN+rVV10 relaxed its atoms for up to about eight steps at Γ, and r²SCAN at one other k-point lined up the sheet and the film's middle by the potentials at their atoms. The insulator's edges are medians over 6 cells of the glass alone, which PET-MAD quenched and r²SCAN relaxed. They are from PBE0 with 1/ε∞ of exact exchange, in one snapshot of PET-MAD's zero-point and 300 K vibrations. The sheet is cut from the 2H crystal, as r²SCAN+rVV10 relaxes that. Its edges are the free sheet's in HSE06, each moved as spin–orbit coupling moves r²SCAN's. The code is our DFT code, but for the crystal, the spin–orbit shifts and the glass's ε∞, which are VASP's.", "check_against_measurements": {"summary": "This method failed its check, against 20 barriers for holes by photoemission on MoS₂ and WS₂ of one or more layers. A change of insulator was 1.31 eV off (root mean square), where 0.5 was allowed and predicting no change gives 1.28. The values were 1.0 eV off, and the worst, one each of TiO₂ and ZnO, 2.5 eV. Three changes of channel on silica were 0.95 eV off, against 0.57. Six conduction edges by internal photoemission were from 0.4 eV too low to 1.4 eV too high. These figures are from before hydrogen was tethered to the anions in the melt. The channel's gap, which the barrier for electrons subtracts, is unchecked, as are the density, the permittivity and the bonds.", "properties": {}}, "caveats": ["The barriers rest on the dipoles of the film's faces, which the potential and the assumed amount of hydrogen set, and the standard errors leave that out. The potential feels no long-range field, and nothing keeps a film unpolarised. So a stack's barriers are for the film's middle, between faces whose own can differ by 2 eV. An insulator that is grown on a sheet may meet it quite differently, and its screening of the sheet's gap isn't included.", "A stack has a gap if r²SCAN gives it over 0.3 eV at its one k-point. The others are averaged in, and the mean is unsound if they are the majority.", "By our own rule, a cell is partly crystallised if its cations' strongest Bragg peak is over half a perfect crystal's. Glassy ones have 0.15 to 0.4 of it, and some lie between.", "The hybrid's gaps of these glasses can miss those of real films by about 2 eV either way. Silica's is 9.9 eV against a measured 8.9 (Afanas'ev and Stesmans, 2000).", "The quick quench leaves defects in some films, such as molecules of water, or silicon with under four anions."], "this_stack": {"electron_barrier_ev": 2.878, "hole_barrier_ev": 0.787, "r2scan_gap_at_one_k_point_ev": 1.441}, "mean_of_all_stacks": {"electron_barrier_ev": 2.875, "hole_barrier_ev": 0.791, "percent_with_a_gap": 100.0}, "partly_crystallised": false, "strongest_bragg_peak_of_the_cations": 0.346, "closest_pair_across_without_hydrogen": {"atoms": "Se–O", "angstrom": 2.98}, "hydrogens_on_no_anion": 0, "oxygens_with_two_or_more_hydrogens": 0, "quench_ps": 14.7, "structure_from_learned_potential": {"lattice_angstrom": [[11.46, 0.0, 0.0], [-5.73, 9.924, 0.0], [0.0, 0.0, 23.379]], "sites_fractional": [["Mo", 0.1317, 0.6602, 0.0735], ["Se", 0.7981, 0.3245, 0.0033], ["Se", 0.7981, 0.3267, 0.1447], ["Mo", 0.2974, 0.9922, 0.0725], ["Se", 0.9657, 0.6572, 0.0009], ["Se", 0.9649, 0.6602, 0.1435], ["Mo", 0.1301, 0.1565, 0.0718], ["Se", 0.7993, 0.8275, 0.0005], ["Se", 0.8011, 0.8254, 0.1418], ["Mo", 0.2995, 0.4929, 0.0727], ["Se", 0.9637, 0.16, 0.0022], ["Se", 0.9653, 0.1573, 0.1439], ["Mo", 0.4648, 0.8264, 0.0728], ["Se", 0.1307, 0.4925, 0.0039], ["Se", 0.1335, 0.4936, 0.1436], ["Mo", 0.4652, 0.3256, 0.0717], ["Se", 0.1327, 0.9925, 0.0001], ["Se", 0.1299, 0.9904, 0.1421], ["Mo", 0.6324, 0.6601, 0.0712], ["Se", 0.2972, 0.3249, 0.0014], ["Se", 0.297, 0.3219, 0.1417], ["Mo", 0.7982, 0.9924, 0.0728], ["Se", 0.4643, 0.6595, 0.001], ["Se", 0.4683, 0.6619, 0.1419], ["Mo", 0.632, 0.1593, 0.0738], ["Se", 0.2977, 0.8261, 0.003], ["Se", 0.2986, 0.8273, 0.1439], ["Mo", 0.7995, 0.493, 0.0728], ["Se", 0.4667, 0.159, 0.0021], ["Se", 0.4638, 0.1596, 0.1435], ["Mo", 0.9664, 0.825, 0.071], ["Se", 0.6332, 0.4923, 0.0013], ["Se", 0.63, 0.4936, 0.1419], ["Mo", 0.9646, 0.3255, 0.0741], ["Se", 0.6312, 0.993, 0.0022], ["Se", 0.632, 0.9924, 0.1444], ["O", 0.363, 0.4528, 0.7841], ["Y", 0.6679, 0.5752, 0.6341], ["O", 0.4181, 0.9373, 0.7808], ["O", 0.0473, 0.9665, 0.627], ["Y", 0.6355, 0.6307, 0.2795], ["Y", 0.0271, 0.4769, 0.7184], ["Y", 0.9531, 0.6373, 0.3199], ["Y", 0.1925, 0.4738, 0.3264], ["O", 0.7585, 0.2204, 0.3175], ["Y", 0.267, 0.5338, 0.6311], ["O", 0.153, 0.7607, 0.3642], ["Y", 0.574, 0.5566, 0.8239], ["O", 0.0787, 0.4029, 0.4043], ["O", 0.424, 0.9097, 0.3119], ["O", 0.4736, 0.2555, 0.7754], ["Y", 0.263, 0.03, 0.611], ["O", 0.8949, 0.6883, 0.6248], ["O", 0.261, 0.6408, 0.7096], ["Y", 0.7706, 0.1293, 0.7128], ["O", 0.9608, 0.927, 0.463], ["O", 0.3083, 0.1227, 0.8677], ["O", 0.8109, 0.7324, 0.3371], ["O", 0.9137, 0.0203, 0.3527], ["Y", 0.7309, 0.5122, 0.4684], ["O", 0.708, 0.4606, 0.8282], ["O", 0.1222, 0.356, 0.692], ["O", 0.6481, 0.15, 0.8729], ["O", 0.7625, 0.0209, 0.8006], ["Y", 0.6429, 0.9311, 0.6017], ["O", 0.9262, 0.6781, 0.5004], ["O", 0.4305, 0.1766, 0.3088], ["O", 0.3527, 0.5075, 0.4948], ["O", 0.1758, 0.1461, 0.7634], ["O", 0.3593, 0.766, 0.8811], ["Y", 0.1531, 0.4951, 0.4892], ["Y", 0.0013, 0.8063, 0.7019], ["O", 0.3468, 0.4907, 0.2546], ["O", 0.1587, 0.6094, 0.5782], ["O", 0.2651, 0.2189, 0.6406], ["Y", 0.6876, 0.8153, 0.7475], ["Y", 0.7783, 0.8452, 0.4078], ["Y", 0.974, 0.9869, 0.8168], ["O", 0.6265, 0.1768, 0.6908], ["Y", 0.251, 0.2874, 0.8498], ["O", 0.2211, 0.4603, 0.8789], ["O", 0.8619, 0.0939, 0.635], ["O", 0.5326, 0.7362, 0.814], ["O", 0.9005, 0.5815, 0.7341], ["O", 0.7184, 0.7798, 0.5859], ["Y", 0.1107, 0.8226, 0.4504], ["O", 0.5458, 0.8511, 0.5141], ["O", 0.21, 0.0198, 0.3989], ["O", 0.7903, 0.7684, 0.8419], ["O", 0.5714, 0.3716, 0.6673], ["O", 0.0957, 0.5758, 0.8023], ["O", 0.6169, 0.905, 0.3918], ["O", 0.2332, 0.313, 0.3518], ["Y", 0.8667, 0.3139, 0.4159], ["O", 0.4174, 0.1939, 0.5497], ["Y", 0.8663, 0.2364, 0.8528], ["Y", 0.9317, 0.8448, 0.5553], ["O", 0.4302, 0.7421, 0.6093], ["O", 0.8258, 0.4833, 0.389], ["O", 0.6349, 0.205, 0.422], ["O", 0.021, 0.4918, 0.2822], ["Y", 0.2488, 0.9601, 0.3108], ["Y", 0.3866, 0.3395, 0.7133], ["O", 0.0439, 0.8173, 0.2688], ["O", 0.6969, 0.8474, 0.2671], ["Y", 0.3005, 0.6121, 0.8064], ["O", 0.7473, 0.5033, 0.2691], ["Y", 0.5337, 0.6646, 0.532], ["Y", 0.3143, 0.3229, 0.5523], ["Y", 0.6364, 0.9821, 0.3068], ["O", 0.4491, 0.5053, 0.6066], ["Y", 0.4097, 0.4511, 0.4114], ["Y", 0.6355, 0.0404, 0.4676], ["O", 0.9268, 0.4114, 0.5035], ["O", 0.8568, 0.3102, 0.7678], ["O", 0.8616, 0.1466, 0.4688], ["O", 0.6357, 0.6072, 0.7275], ["Y", 0.3696, 0.7953, 0.3936], ["Y", 0.0613, 0.1375, 0.6776], ["O", 0.463, 0.406, 0.8866], ["O", 0.536, 0.3629, 0.4294], ["O", 0.2239, 0.9166, 0.6955], ["Y", 0.939, 0.5503, 0.5748], ["Y", 0.529, 0.262, 0.8692], ["Y", 0.403, 0.1502, 0.4555], ["Y", 0.5506, 0.9379, 0.8432], ["O", 0.3641, 0.6085, 0.3734], ["Y", 0.9382, 0.6137, 0.8265], ["Y", 0.6907, 0.3676, 0.74], ["O", 0.9347, 0.4451, 0.8901], ["Y", 0.6038, 0.2406, 0.6025], ["Y", 0.3291, 0.2811, 0.2795], ["Y", 0.9085, 0.2429, 0.5629], ["O", 0.4065, 0.9591, 0.4604], ["O", 0.4277, 0.9808, 0.6113], ["O", 0.8824, 0.3767, 0.6335], ["O", 0.9078, 0.9315, 0.7293], ["O", 0.0604, 0.8479, 0.802], ["O", 0.022, 0.1724, 0.8602], ["O", 0.2693, 0.2467, 0.4645], ["Y", 0.62, 0.3292, 0.346], ["Y", 0.9401, 0.9314, 0.277], ["Y", 0.0912, 0.1268, 0.4103], ["O", 0.7018, 0.4542, 0.5605], ["O", 0.5166, 0.4555, 0.3271], ["O", 0.1336, 0.3444, 0.5634], ["Y", 0.3903, 0.8604, 0.6911], ["O", 0.2203, 0.6998, 0.4665], ["Y", 0.2794, 0.0198, 0.7858], ["O", 0.6433, 0.6464, 0.4569], ["O", 0.1748, 0.8941, 0.5388], ["O", 0.6097, 0.9125, 0.6946], ["O", 0.6839, 0.1234, 0.5581], ["Y", 0.3328, 0.8194, 0.5427], ["O", 0.1543, 0.086, 0.2756], ["H", 0.3318, 0.5168, 0.2175], ["H", 0.8292, 0.2791, 0.2914], ["H", 0.7535, 0.466, 0.2331], ["H", 0.0172, 0.4874, 0.2411], ["H", 0.0312, 0.481, 0.8869], ["H", 0.2866, 0.7796, 0.8926], ["H", 0.7591, 0.7852, 0.8777], ["H", 0.2581, 0.5095, 0.9137]]}, "structure_after_r2scan": {"lattice_angstrom": [[11.46, 0.0, 0.0], [-5.73, 9.924, 0.0], [0.0, 0.0, 23.379]], "sites_fractional": [["Mo", 0.1042, 0.6334, 0.0713], ["Se", 0.7714, 0.2998, 0.0008], ["Se", 0.7714, 0.3001, 0.1433], ["Mo", 0.2704, 0.9676, 0.0707], ["Se", 0.9382, 0.6323, 0.9992], ["Se", 0.9398, 0.6354, 0.1423], ["Mo", 0.1033, 0.1315, 0.0699], ["Se", 0.7718, 0.801, 0.9992], ["Se", 0.7729, 0.7979, 0.1413], ["Mo", 0.272, 0.4664, 0.0706], ["Se", 0.9354, 0.1329, 0.0], ["Se", 0.9384, 0.1314, 0.1428], ["Mo", 0.4379, 0.8009, 0.071], ["Se", 0.1029, 0.4655, 0.0009], ["Se", 0.1051, 0.4669, 0.1418], ["Mo", 0.4386, 0.2995, 0.0696], ["Se", 0.1049, 0.9666, 0.9981], ["Se", 0.1033, 0.9662, 0.1416], ["Mo", 0.6052, 0.6327, 0.0698], ["Se", 0.2708, 0.2992, 0.9987], ["Se", 0.2711, 0.2968, 0.14], ["Mo", 0.7705, 0.966, 0.0717], ["Se", 0.4384, 0.6345, 0.9992], ["Se", 0.4407, 0.6354, 0.1407], ["Mo", 0.605, 0.1333, 0.0718], ["Se", 0.2699, 0.8001, 0.0008], ["Se", 0.2711, 0.8012, 0.1425], ["Mo", 0.7727, 0.4673, 0.0717], ["Se", 0.4399, 0.1329, 0.9994], ["Se", 0.4371, 0.1336, 0.1421], ["Mo", 0.9394, 0.7999, 0.0699], ["Se", 0.6076, 0.4667, 0.9993], ["Se", 0.6028, 0.4662, 0.1416], ["Mo", 0.9373, 0.2992, 0.072], ["Se", 0.6046, 0.9669, 0.0], ["Se", 0.6043, 0.9664, 0.143], ["O", 0.3655, 0.4594, 0.7839], ["Y", 0.6843, 0.5857, 0.6333], ["O", 0.4212, 0.9432, 0.7821], ["O", 0.06, 0.9771, 0.6287], ["Y", 0.6712, 0.6529, 0.2832], ["Y", 0.0318, 0.4853, 0.7184], ["Y", 0.9701, 0.65, 0.3236], ["Y", 0.1872, 0.4652, 0.3307], ["O", 0.769, 0.2291, 0.3165], ["Y", 0.2725, 0.5391, 0.6319], ["O", 0.1676, 0.7753, 0.3655], ["Y", 0.5765, 0.5597, 0.824], ["O", 0.0815, 0.3748, 0.4097], ["O", 0.4351, 0.9204, 0.3129], ["O", 0.4799, 0.272, 0.7753], ["Y", 0.2763, 0.0396, 0.6126], ["O", 0.9091, 0.697, 0.6245], ["O", 0.2656, 0.6456, 0.7107], ["Y", 0.7789, 0.1347, 0.7135], ["O", 0.9785, 0.9454, 0.4669], ["O", 0.3139, 0.13, 0.8674], ["O", 0.8315, 0.7483, 0.344], ["O", 0.93, 0.036, 0.3558], ["Y", 0.7443, 0.5288, 0.4661], ["O", 0.7132, 0.4672, 0.8296], ["O", 0.121, 0.3612, 0.6911], ["O", 0.6514, 0.1554, 0.8733], ["O", 0.7693, 0.0267, 0.8017], ["Y", 0.648, 0.9383, 0.6028], ["O", 0.9384, 0.691, 0.4984], ["O", 0.444, 0.1894, 0.3059], ["O", 0.3641, 0.5149, 0.4964], ["O", 0.1687, 0.1442, 0.7664], ["O", 0.3661, 0.7723, 0.8827], ["Y", 0.1635, 0.4982, 0.4895], ["Y", 0.0096, 0.8154, 0.7023], ["O", 0.2803, 0.4487, 0.2493], ["O", 0.1657, 0.6115, 0.578], ["O", 0.2782, 0.2294, 0.6435], ["Y", 0.6906, 0.8172, 0.7473], ["Y", 0.7951, 0.8662, 0.4132], ["Y", 0.9751, 0.9931, 0.8164], ["O", 0.6354, 0.183, 0.6912], ["Y", 0.2532, 0.2911, 0.848], ["O", 0.2255, 0.466, 0.8806], ["O", 0.8686, 0.0998, 0.6353], ["O", 0.5373, 0.7415, 0.8147], ["O", 0.9023, 0.5871, 0.7347], ["O", 0.7281, 0.7876, 0.5872], ["Y", 0.1285, 0.842, 0.4518], ["O", 0.5496, 0.8553, 0.515], ["O", 0.222, 0.036, 0.3984], ["O", 0.7919, 0.7711, 0.8398], ["O", 0.5896, 0.3828, 0.6664], ["O", 0.0982, 0.5797, 0.8031], ["O", 0.6246, 0.9115, 0.3931], ["O", 0.2501, 0.3181, 0.3535], ["Y", 0.8707, 0.3148, 0.4175], ["O", 0.4291, 0.2019, 0.55], ["Y", 0.8701, 0.2416, 0.8532], ["Y", 0.9457, 0.856, 0.5567], ["O", 0.4369, 0.7451, 0.6103], ["O", 0.8378, 0.488, 0.3888], ["O", 0.6399, 0.2063, 0.4185], ["O", 0.0277, 0.4994, 0.286], ["Y", 0.2628, 0.9742, 0.3116], ["Y", 0.411, 0.3689, 0.7091], ["O", 0.0521, 0.826, 0.2699], ["O", 0.718, 0.8643, 0.2682], ["Y", 0.3043, 0.6169, 0.807], ["O", 0.766, 0.5185, 0.2692], ["Y", 0.5429, 0.6719, 0.5339], ["Y", 0.3263, 0.3309, 0.554], ["Y", 0.647, 0.9929, 0.3093], ["O", 0.4578, 0.51, 0.6106], ["Y", 0.424, 0.464, 0.4112], ["Y", 0.6359, 0.0446, 0.469], ["O", 0.9364, 0.4159, 0.5026], ["O", 0.8625, 0.3165, 0.7681], ["O", 0.8601, 0.1425, 0.4696], ["O", 0.6287, 0.6047, 0.7268], ["Y", 0.3753, 0.8007, 0.3939], ["Y", 0.0713, 0.1465, 0.6787], ["O", 0.464, 0.4114, 0.8878], ["O", 0.5521, 0.3757, 0.4251], ["O", 0.2319, 0.9235, 0.6966], ["Y", 0.9495, 0.5594, 0.5719], ["Y", 0.5333, 0.2687, 0.8683], ["Y", 0.4154, 0.1634, 0.454], ["Y", 0.5554, 0.9434, 0.8429], ["O", 0.3594, 0.6085, 0.3743], ["Y", 0.9411, 0.6201, 0.8268], ["Y", 0.6982, 0.3727, 0.7411], ["O", 0.9381, 0.4499, 0.892], ["Y", 0.6193, 0.2532, 0.6025], ["Y", 0.3381, 0.2927, 0.2781], ["Y", 0.9153, 0.248, 0.5636], ["O", 0.4054, 0.9636, 0.4612], ["O", 0.4363, 0.9837, 0.6124], ["O", 0.8843, 0.3841, 0.6307], ["O", 0.9089, 0.9339, 0.7285], ["O", 0.0636, 0.8534, 0.802], ["O", 0.025, 0.1778, 0.8628], ["O", 0.288, 0.2617, 0.4657], ["Y", 0.6327, 0.3386, 0.3435], ["Y", 0.9578, 0.9492, 0.2806], ["Y", 0.1025, 0.1507, 0.4154], ["O", 0.712, 0.468, 0.5579], ["O", 0.5271, 0.4752, 0.3221], ["O", 0.1414, 0.3467, 0.5632], ["Y", 0.3963, 0.8656, 0.6925], ["O", 0.2253, 0.7022, 0.4667], ["Y", 0.2813, 0.026, 0.7857], ["O", 0.6523, 0.659, 0.4566], ["O", 0.1816, 0.8972, 0.5428], ["O", 0.6154, 0.9187, 0.696], ["O", 0.6903, 0.1295, 0.5583], ["Y", 0.3372, 0.8215, 0.5439], ["O", 0.169, 0.0962, 0.2697], ["H", 0.3002, 0.5087, 0.2174], ["H", 0.8403, 0.2881, 0.2907], ["H", 0.7825, 0.487, 0.2337], ["H", 0.0354, 0.4973, 0.2449], ["H", 0.0346, 0.4853, 0.8874], ["H", 0.2927, 0.7866, 0.8925], ["H", 0.7565, 0.791, 0.8737], ["H", 0.2825, 0.5188, 0.9117]]}, "definitions": "The barrier for holes is the channel's valence edge less the insulator's, and that for electrons is the insulator's conduction edge less the channel's. By our own rule, the glass's valence edge passes over one filled level for every 20 anions, which in oxides usually puts it 0.2 to 0.7 eV under the highest, and with nitrogen can put it further. Its conduction edge passes over up to as many empty levels that are spread over fewer than ten atoms.", "run_times": ["r²SCAN and HSE06 on the channel in our DFT code, 2 runs (3 to 12 atoms): 10 to 58 s each on 16 vCPUs (AMD EPYC).", "melt, quench and vibrations of the glass with PET-MAD, 6 runs (100 atoms): 794 to 1,457 s each on 4 vCPUs (AMD EPYC, Intel Xeon).", "r²SCAN relaxation of the glass in our DFT code, 6 runs (100 atoms): 71 to 793 s each on 16 vCPUs (AMD EPYC, Intel Xeon).", "levels of the glass in our DFT code, once with HSE06 and twice with dielectric-dependent PBE0, 6 runs (100 atoms): 268 to 374 s each on 16 vCPUs (AMD EPYC, Intel Xeon).", "melt and quench of the film with PET-MAD, 16 runs (127 atoms): 957 to 2,877 s each on 4 vCPUs (AMD EPYC, Intel Xeon).", "relaxation of the sheet on the film with PET-MAD and D3, 16 runs (163 atoms): 253 to 617 s each on 4 vCPUs (AMD EPYC, Intel Xeon).", "r²SCAN+rVV10 relaxation of the stack in our DFT code, 16 runs (163 atoms): 69 to 204 s each on 16 vCPUs (AMD EPYC, Intel Xeon)."]}